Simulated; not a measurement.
{"formula": "Fe5Co3", "space_group": "I4/mmm", "property": "Bader charges", "method": {"name": "r²SCAN, with Bader's analysis of the density", "program": "our DFT code", "known_error": "In our tests on over 100 crystals, our DFT code's and VASP's mean charges of an element differed by 0.01 e in the median, and by about 0.3 e at most, in perchlorates, where our DFT code's match a calculation with all the electrons."}, "notes": ["Sites are numbered by element in the order of the structure's list, and are given only where an element's atoms differ by 0.05 e or more.", "A Bader charge is not an oxidation state: in a salt it's usually smaller, and in an alloy it also counts how the atoms share the space.", "Our own script averages the atoms' charges, and gives any maximum of the density on a bond between two like atoms of a non-metal or metalloid to those atoms.", "Electrons between the atoms, as in an electride, count as an atom's unless the density has a maximum there.", "The remaining notes are on the crystal's structure and ground state.", "r²SCAN puts the magnetic metals Cr, Fe and Co too low in energy beside many of their compounds, so one that has been made can seem unstable, most of all where that element is among its competing phases.", "r²SCAN can give a metal moments that are too large, or that the real one lacks, and can choose the wrong order."], "structure": {"cell": {"a": 4.007, "c": 11.352}, "sites": [["Fe", "2a", 0, 0, 0], ["Fe", "8g", 0, 0.5, 0.1254], ["Co", "2b", 0, 0, 0.5], ["Co", "4e", 0, 0, 0.2503]], "relaxed_in": "r²SCAN", "starting_structure": "a calculated one from the Alexandria database"}, "values": {"mean_charges_e": {"Fe": 0.15, "Co": -0.26}, "charges_of_unlike_sites_e": {"Fe1": -0.05, "Fe2": 0.2}, "mean_basin_volumes_Å3": {"Fe": 11.1, "Co": 11.9}}, "ground_state": {"method": "r²SCAN", "program": "our DFT code", "energy_above_hull_meV_per_atom": 2, "magnetic_order": "ferromagnetic"}, "run_times": {"this_property": ["Our DFT code, r²SCAN single point with Bader charges (8 atoms, 864 k-points, spin-polarised): 49 s on 4 vCPUs (AMD EPYC)."]}}